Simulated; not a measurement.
{"formula": "CdBeSe2", "space_group": "Pna2_1", "property": "elastic stiffness", "method": {"name": "r²SCAN, from the stresses under strains of about 1% with the atoms relaxed, at 0 K", "program": "dft", "known_error": "In our tests of r²SCAN on semiconductors and insulators without moments, the bulk modulus was typically 6% from the measured one (167 crystals), and the shear modulus 4%, mostly too high (57)."}, "notes": ["The constants are the independent ones, in Voigt's notation, with x along a and y in the plane of a and b.", "The first three moduli are a polycrystal's, as Hill's means of Reuss's and Voigt's bounds, and they give the sound speeds and the Debye temperature. The hydrostatic bulk modulus is a single crystal's, in the limit of zero pressure. The minimum conductivity is Cahill's estimate of what vibrations alone would carry in the same solid fully disordered, at high temperature, and isn't the crystal's.", "An elastically stable crystal can still have unstable vibrations.", "The remaining notes are on the crystal's structure and ground state.", "The gap in r²SCAN is typically 20 to 30% too narrow, by our tests."], "values": {"bulk_modulus_GPa": 63.7, "shear_modulus_GPa": 29.1, "young_modulus_GPa": 75.8, "poisson_ratio": 0.3, "elastically_stable": true, "elastic_constants_GPa": {"C11": 98.4, "C12": 48.3, "C13": 34.6, "C22": 107, "C23": 40.9, "C33": 122, "C44": 26.8, "C55": 23.4, "C66": 30.3}, "density_g_per_cm3": 5.22, "hydrostatic_bulk_modulus_GPa": 63.5, "bulk_modulus_bounds_GPa": [63.5, 63.8], "shear_modulus_bounds_GPa": [28.6, 29.6], "universal_anisotropy_index": 0.18, "bulk_over_shear_modulus": 2.19, "young_moduli_along_x_y_z_GPa": [74.1, 77.7, 103], "linear_compressibilities_along_x_y_z_per_TPa": [6.12, 4.73, 4.88], "longitudinal_sound_speed_km_per_s": 4.43, "transverse_sound_speed_km_per_s": 2.36, "mean_sound_speed_km_per_s": 2.64, "debye_temperature_K": 279, "minimum_lattice_thermal_conductivity_W_per_m_K": 0.64}, "structure": {"cell": {"a": 6.785, "b": 8.032, "c": 6.525}, "sites": [["Cd", "4a", 0.0887, 0.1227, 0], ["Be", "4a", 0.0719, 0.6258, 0.0014], ["Se", "4a", 0.0534, 0.5982, 0.6575], ["Se", "4a", 0.109, 0.1518, 0.5961]], "relaxed_in": "r²SCAN", "starting_structure": "a calculated one from the Alexandria database"}, "ground_state": {"method": "r²SCAN", "program": "dft", "energy_above_hull_meV_per_atom": 26, "magnetic_order": "none"}, "run_times": {"this_property": ["r²SCAN relaxation in a fixed cell for the elastic constants, 7 runs (16 atoms, 54 k-points): from 19 s (3 steps) to 28 s (4 steps) on 16 vCPUs (AMD EPYC), summing to 2.8 min."]}}